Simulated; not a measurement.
{"fragment": "CH3C(O)CHC(CH2)O", "formula": "C5H6O2", "face": "Cu(111)", "about": "Part of a network of reactions for the thermal atomic layer deposition of Cu on itself. The slab was cut from the crystal at rev-vdW-DF2's lattice (a = 3.608 Å), and is 6.2 Å thick, with its lowest 50% of atoms held. In rev-vdW-DF2's tests of this slab with Cl, CO and an adatom, a finer k-mesh than the energies' moved an energy of adsorption by up to 0.02 eV (1.4%), a wider cell (where the site was the same) by 0.03 eV (2.2%), and more held layers by 0.04 eV (3.0%), where the percentages are of those energies' mean size.", "method": "Plane-wave PAW DFT. rev-vdW-DF2 made the structures and vibrations, from starts that learned potentials proposed, and r²SCAN+rVV10, optB88-vdW and RPBE are single points on those structures. optB88-vdW is close kin to rev-vdW-DF2, so their agreement shows little, and RPBE has no dispersion, so it binds large fragments too weakly. A star marks what is adsorbed. Each fragment is alone in its cell on a clean face, where a film that grows is crowded and rough. Energies are electronic, with no zero-point energy unless they say so. The slab is Cu64, with its lowest 32 atoms held, in a cell of 0.90 nm² by 22.5 Å, with a dipole correction. Its k-mesh is 2×2 shifted for structures and 4×4 shifted for energies, which are extrapolated from a Gaussian smearing of 0.2 eV. Each energy had a search for lower electronic states. rev-vdW-DF2's also tested for a magnet, and the other methods have spin only where it found one. Free molecules and solids were relaxed in rev-vdW-DF2 too, in cells and meshes of their own, and each method has one cutoff for them and the slab. Atoms count as bonded within 1.22 times the sum of their covalent radii plus 0.1 Å, and hollows of different stacking aren't told apart. Wavenumbers are with the slab held still, so by the reduced mass the stretch of a bond to one of its atoms is too low, by up to about half where that atom is much the lighter.", "search": "The learned potential PET-MAD relaxed 112 starts, which were made by docking it at random sites. It then tried 96 changes to the lowest. Another learned potential relaxed 144 more starts. DFT relaxed 5 of the proposed structures.", "known_errors": ["Against 9 binding energies of H, O and small molecules on Ru, Rh and Ir, derived from measurements, the mean absolute error was 0.33 eV (29% of the mean size) in rev-vdW-DF2, 0.49 (43%) in r²SCAN+rVV10, 0.33 (29%) in optB88-vdW and 0.29 (25%) in RPBE. In rev-vdW-DF2, all of them were too strong. RPBE's error is mostly that of NH₃ and two alkanes, which it binds too weakly or not at all. In rev-vdW-DF2, 7 differences between them of over 0.2 eV (0.61 on average) were 25% off, and 100% had the right sign. So rev-vdW-DF2 missed our pass mark (0.2 eV and 25%, with differences under 50% off and 85% right in sign). Trends between faces are barely tested. No measured case had a halogen, a precursor or a large ligand, or was on Mo or a compound.", "A random 75 early fragments were searched again, about three times as hard and from another seed. In rev-vdW-DF2 that found a state over 0.1 eV lower (3% of a mean formation energy) in 6 of them, by at most 0.8 eV. The larger ones among them had had about 50 to 65 starts on PET-MAD, where later ones have 112."], "first_starts_that_became_something_else_on_PET-MAD": {"CH3C(O)CHCH2CO*": 1, "cyclo[C(O)CH(C(CH3)(O))CH2]*": 1}, "formation_energy_eV": {"reaction": "5 CH4(g) + 2 H2O(g) → CH3C(O)CHC(CH2)O* + 9 H2(g)", "rev-vdW-DF2": 5.66, "r²SCAN+rVV10": 5.83, "optB88-vdW": 5.48, "RPBE": 8.07, "range": "2.59 eV, 41% of their mean size (0.35 eV without RPBE)", "signs": "agree"}, "in_rev-vdW-DF2": {"bonded": "C to 1 Cu (×3); O to 2 Cu; O to 1 Cu", "bonds_to_the_slab_Å": {"C1–Cu(s)": [2.15], "C4–Cu(s)": [2.19], "O5–Cu(s)": [2.05, 2.21], "C6–Cu(s)": [2.22], "O13–Cu(s)": [2.04]}, "own_bonds_Å": {"C1–C4": 1.42, "C4–O5": 1.33, "C4–C6": 1.47, "C6–C8": 1.43, "C8–C9": 1.51, "C8–O13": 1.28}, "bader_charge_e": -0.98, "bader_charges_e": {"C1": -0.18, "C4": 0.57, "O5": -1.09, "C6": -0.16, "C8": 0.77, "C9": 0.0, "O13": -1.14}, "work_function_eV": {"clean": 5.02, "with_it": 4.45}, "d_band_centre_of_the_bonded_atoms_when_clean_eV": -2.44, "largest_move_of_a_slab_atom_Å": 0.16, "wavenumbers_cm-1": "62 79 96 116 135 216 228 237 269 278 377 392 523 547 597 628 740 778 855 876 935 976 987 993 1149 1236 1279 1338 1374 1405 1410 1423 1435 2932 2993 3001 3033 3050 3116", "poses_and_their_eV_above_it_on_the_structures_mesh": [["C to 1 Cu (×3); O to 2 Cu; O to 1 Cu", 0.0], ["C to 1 Cu (×3); O to 1 Cu (×2)", 0.08], ["C to 1 Cu (×3); O to 2 Cu; O to 1 Cu", 0.17], ["C to 1 Cu (×3); O to 1 Cu (×2)", 0.25]], "structure_Å": "C1 0.00 0.00 2.04; H2 0.90 0.60 2.23; H3 -0.94 0.37 2.45; C4 0.21 -1.40 1.96; O5 1.44 -1.86 1.69; C6 -0.83 -2.41 2.17; H7 -0.43 -3.35 2.56; C8 -2.20 -2.12 2.46; C9 -3.01 -3.11 3.25; H10 -2.55 -4.11 3.27; H11 -4.03 -3.18 2.86; H12 -3.08 -2.75 4.29; O13 -2.78 -1.04 2.10; Cu(s) -0.22 -0.57 -0.03; Cu(s) 1.21 -3.02 0.01; Cu(s) 2.43 -0.74 0.07; Cu(s) -1.39 -2.97 0.10; Cu(s) -2.78 -0.67 0.09"}, "run_times": ["a search for a fragment's poses with the learned potential PET-MAD (77 atoms): 505 s on 16 vCPUs (AMD EPYC).", "relaxations with a learned potential, and not DFT (77 atoms): 23 s on one shared H100.", "rev-vdW-DF2 relaxation of a slab, 6 runs (64 to 77 atoms): 33 to 163 s each on 16 vCPUs (AMD EPYC, Intel Xeon).", "rev-vdW-DF2 single point on a slab, with a search for lower electronic states, 4 runs (64 to 77 atoms): 61 to 915 s each on 16 vCPUs (AMD EPYC, Intel Xeon).", "r²SCAN+rVV10 single point on a slab, with a search for lower electronic states, 2 runs (64 to 77 atoms): 156 to 354 s each on 16 vCPUs (AMD EPYC, Intel Xeon).", "optB88-vdW single point on a slab, with a search for lower electronic states, 2 runs (64 to 77 atoms): 51 to 76 s each on 16 vCPUs (AMD EPYC).", "RPBE single point on a slab, with a search for lower electronic states, 2 runs (64 to 77 atoms): 42 to 72 s each on 16 vCPUs (AMD EPYC).", "rev-vdW-DF2 force constants of an adsorbate by finite differences in the DFT code, 3 runs (77 atoms): 289 to 548 s each on 16 vCPUs (AMD EPYC, Intel Xeon)."]}